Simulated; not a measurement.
{"formula": "SrCaIrSi", "space_group": "R3m", "property": "orbital make-up of the electronic states", "method": {"name": "r²SCAN+rVV10, with Löwdin's projections of the states", "program": "our DFT code", "known_error": "In our tests on 61 crystals, our DFT code and VASP agreed within 0.05 eV on a centre and 1 point on a share nine times in ten, but another choice of orbitals often changes a share by 10 to 60% of itself, and typically moves a centre by 0.1 eV, or by 0.3 for an early metal's d and 0.7 for a metal's p."}, "notes": ["Our DFT code projects the states on free atoms' orbitals, made orthogonal by Löwdin's method, and our own script averages over energy, so counts and shares are approximate.", "A shell's centre is the mean energy of the middle 80% of its filled states, over all its element's atoms, and its marks are the means around their 10% and 90% points. Its count includes its share of the bonds, so a formally empty shell has one too.", "Energies are from the Fermi level, and states are counted down to −12 eV, or −17 for Si 3p. A shell may have gaps between its marks, so its centre is a mean and needn't be a level. Weight in a distant band can pull a mark far out, and the centre too.", "Densities of states are of both spins, and are converged to about 5%, except beside narrow peaks and in dips. Those at the Fermi level are averaged over about 0.1 eV, so beside a steep edge they take in its tail.", "The rest of the states lies in shells that aren't named, such as most elements' outer s, or in no orbital, as between the atoms. Most metals' empty p shells aren't projected on, so their neighbours' counts and shares take in part of that weight.", "The empty d shells of Sr and Ca are projected on for the shares, and not for the counts.", "The d shells of Sr and Ca are wide enough to take in part of the neighbours' states, so their weight at the Fermi level can be too high.", "These states are calculated without spin–orbit coupling, which would split Ir 5d."], "values": {"filled_shells": {"Ir 5d": {"electrons_per_atom": 8.4, "centre_eV": -2.89, "lower_mark_eV": -4.7, "upper_mark_eV": -1.4}, "Si 3p": {"electrons_per_atom": 3.2, "centre_eV": -3.37, "lower_mark_eV": -5.0, "upper_mark_eV": -0.4}}, "states_at_the_fermi_level_per_eV_per_atom": 0.85, "mean_states_per_eV_per_atom_in_ranges_from_the_fermi_level": {"−1.5 to 0 eV": 0.54, "−0.3 to 0 eV": 0.86, "0 to 0.3 eV": 0.59, "0 to 1.5 eV": 0.7}, "shares_at_the_fermi_level_percent": {"Si 3p": 24, "Sr 4d": 21, "Ir 5d": 19, "Ca 3d": 13, "the rest": 23}, "states_at_the_fermi_level_per_eV_per_atom_of_its_element": {"Sr 4d": 0.71, "Ca 3d": 0.45, "Ir 5d": 0.65, "Si 3p": 0.8}}, "structure": {"cell": {"a": 4.104, "c": 23.994}, "sites": [["Sr", "3a", 0, 0, 0], ["Ca", "3a", 0, 0, 0.1731], ["Ir", "3a", 0, 0, 0.4244], ["Si", "3a", 0, 0, 0.7585]], "relaxed_in": "r²SCAN+rVV10", "starting_structure": "a calculated one from the Alexandria database"}, "ground_state": {"method": "r²SCAN+rVV10", "program": "our DFT code", "energy_above_hull_meV_per_atom": 56, "magnetic_order": "none"}, "notes_on_the_results": {"notes": ["Within 1.5 eV of the Fermi level the density of states, per eV and atom and averaged over about 0.1 eV, is highest (0.97) at −0.10 eV. Within 1.5 eV of the Fermi level it is lowest (0.12) at −1.25 eV."]}, "run_times": {"this_property": ["Our DFT code, r²SCAN+rVV10 single point with density of states, 2 runs (4 atoms, 10×10×10 k-mesh, 19×19×19 k-mesh for the density of states): 14 to 34 s each on 16 vCPUs.", "Of these, the runs added for the analysis of the shells (methods run: r²SCAN+rVV10) used 9.1 vCPU-minutes.", "Of these, the runs added for the analysis of the Fermi level (methods run: r²SCAN+rVV10) used 3.7 vCPU-minutes.", "A calculation may also rest on runs that weren't added for it."]}}